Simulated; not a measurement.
{"formula": "Mg3VBr8", "space_group": "R-3m", "property": "refractive index and optical absorption", "method": {"name": "r²SCAN+U+rVV10 by independent particles, moved to HSE06's gap, without excitons, local fields, phonons or spin–orbit coupling", "program": "dft", "known_error": "We have no test on magnets, and in our tests on 54 other crystals with direct gaps over 1.2 eV, it missed the refractive index measured below the gap by 3% on average."}, "notes": ["In a magnet one shift for all transitions is crude, and those within an ion's own shell, which colour many such crystals, are missing. Local fields would lower the index and the absorption most for light polarised perpendicular to its layers. In our tests on four layered semiconductors, that index less the one within the layers was 0.2 to 0.6 too high, so a large birefringence may be half the real one, and a small one many times too small or of the wrong sign.", "The onsets share the error of HSE06's gap. In our tests on 44 magnetic insulators of 3d metals, HSE06 missed the measured gap, mostly an edge of absorption, by 0.7 eV on average, and was usually too wide.", "The remaining notes are on the crystal's structure and ground state.", "In our tests on five chlorides and bromides, the gap in r²SCAN with a U was up to 1.5 eV too narrow.", "r²SCAN+U+rVV10 can choose the wrong magnetic order, or give one to a crystal that really has none."], "caution": "Some of these results are doubtful; see the notes after them.", "structure": {"cell": {"a": 7.638, "c": 18.792}, "sites": [["Mg", "9d", 0.5, 0, 0.5], ["V", "3b", 0, 0, 0.5], ["Br", "6c", 0, 0, 0.2465], ["Br", "18h", 0.1658, 0.8342, 0.5796]], "relaxed_in": "r²SCAN+U+rVV10 (U = 1 eV on V)", "starting_structure": "a calculated one from the Alexandria database"}, "values": {"refractive_index_at_long_wavelengths": 1.84, "electronic_permittivity": 3.39, "refractive_index_at_589_nm": 1.87, "refractive_index_at_589_nm_by_polarisation": {"across c": 1.88, "along c": 1.85}, "birefringence_at_long_wavelengths": 0.033, "birefringence_at_589_nm": 0.037, "abbe_number": 40, "onset_of_direct_absorption_at_1_per_μm_eV": 5.46, "onset_above_band_gap_eV": 1.21, "onset_of_direct_absorption_at_10_per_μm_eV": 6.15, "direct_absorption_at_589_nm_per_μm": 0, "efficiency_of_an_ideal_solar_cell_0.5_μm_thick_by_direct_absorption_percent": 0.0}, "ground_state": {"method": "r²SCAN+U+rVV10", "program": "dft", "energy_above_hull_meV_per_atom": 0, "magnetic_order": "antiferromagnetic"}, "notes_on_the_results": {"notes": ["Every transition is moved up by 1.04 eV, which makes the least direct gap 4.26 eV, as in HSE06. That is also its band gap.", "The transition across r²SCAN+U+rVV10's least direct gap is forbidden or nearly so: its Kane energy 2|p|²/m is under 0.01 eV. The first transition at that point whose mean Kane energy is 1 eV or more lies 2.27 eV higher.", "Direct absorption that is under 1 per μm, but can still matter in a thick piece, begins at the least direct gap of 4.26 eV.", "Some polarisation reaches 1 per μm at 5.42 eV, and at 5.95 eV all of them do, a spread of 0.53 eV. By axis, it is first reached at 5.44 eV across c and 5.94 eV along c. In between, the strongest absorption falls back to 0.70 per μm, at 5.77 eV.", "Up to 11 eV, the mean ε₂, smoothed by 0.1 eV, has peaks of 6.6 at 8.9 eV and 6.4 at 9.7 eV.", "The order of its spins splits polarisations that the given structure makes alike, so the spread of the onsets is unsure, and the birefringence may owe something to that order.", "The remaining notes are on the crystal's structure and ground state.", "The spins lie 7.6 Å or more apart and hardly couple, so they would be paramagnetic at all but the lowest temperatures."]}, "run_times": {"this_property": ["HSE06 single point with band energies (24 atoms, 8 k-points, bands at 4 k-points, spin-polarised): 48 s on 16 vCPUs (AMD EPYC).", "r²SCAN+U+rVV10 single point with independent-particle optics (24 atoms, 64 k-points, 223 bands, k·p interpolation between the k-points, spin-polarised): 2.2 min on 16 vCPUs (AMD EPYC).", "r²SCAN+U+rVV10 single point with independent-particle optics (24 atoms, 64 k-points, 1 k-point for the optics, 60 empty bands, spin-polarised): 44 s on 16 vCPUs (AMD EPYC).", "Together these used 59 vCPU-minutes."]}}